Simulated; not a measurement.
{"formula": "GdBiCu2O2Se2", "space_group": "P4mm", "property": "effective masses", "method": {"name": "r²SCAN without spin–orbit coupling or phonons, as the bare bands' conductivity masses, averaged over each edge's carriers at 300 K", "program": "The DFT code and BoltzTraP2 26.3.1", "known_error": "We have no test on magnets, whose masses depend strongly on the functional."}, "notes": ["A carrier's mass is the harmonic mean over directions.", "The distance to the next band is the least at one k-point, among the states within 0.1 eV of the edge.", "Spin–orbit coupling on its heavy atoms can change the masses markedly.", "The moments are held in their order, which a real crystal may have lost at 300 K. Another order, even of nearly the same energy, can halve or double a heavy mass.", "The remaining notes are on the crystal's structure and ground state.", "r²SCAN binds monovalent Cu in oxides too weakly against divalent Cu and the metal, by about 0.1 eV for each Cu atom in our test against measurement. So it makes Cu₂O unstable against CuO and Cu, though the real one is stable.", "The ground state's two gaps alone don't show whether spin–orbit coupling has inverted the bands.", "With spin–orbit coupling a gap in r²SCAN is usually too narrow, unless the bands are inverted, so it needn't be nearer the real one than the gap without.", "r²SCAN can choose the wrong magnetic order, or give one to a crystal that really has none."], "caution": "Some of these results are doubtful; see the notes after them.", "values": {"electron_mass_mₑ": 0.22, "electron_masses_by_direction_mₑ": {"in the ab plane": 0.17, "along c": 0.56}, "electron_density_of_states_mass_mₑ": 0.25, "effective_density_of_conduction_states_at_300_K_per_cm3": 3.1e+18, "distance_to_the_next_conduction_band_of_its_spin_eV": 1.27, "hole_mass_mₑ": 1.8, "hole_masses_by_direction_mₑ": {"in the ab plane": 1.4, "along c": 5.2}, "hole_density_of_states_mass_mₑ": 10, "effective_density_of_valence_states_at_300_K_per_cm3": 7.9e+20, "distance_to_the_next_valence_band_of_its_spin_eV": 0.0}, "structure": {"cell": {"a": 3.911, "c": 8.881}, "sites": [["Gd", "1a", 0, 0, 0], ["Bi", "1b", 0.5, 0.5, 0.2722], ["Cu", "2c", 0.5, 0, 0.6472], ["O", "2c", 0.5, 0, 0.1363], ["Se", "1a", 0, 0, 0.4755], ["Se", "1b", 0.5, 0.5, 0.8259]], "relaxed_in": "r²SCAN", "starting_structure": "a calculated one from the Open Quantum Materials Database"}, "ground_state": {"method": "r²SCAN", "program": "dft", "energy_above_hull_meV_per_atom": 21, "magnetic_order": "antiferromagnetic"}, "notes_on_the_results": {"notes": ["Two bands of one spin meet at the valence top, to within 5 meV.", "The gap of these bands, 0.76 eV, is well under HSE06's, 1.35, so a light band's mass is probably too light.", "The magnetic cell is twice as large as the crystal's primitive cell. That folds the bands, so the next band can be the same one, brought from another wavevector.", "The remaining notes are on the crystal's structure and ground state.", "At its size, the gap in r²SCAN is typically 20 to 40% too narrow, by our tests, and can be under half the real one."]}, "run_times": {"this_property": ["r²SCAN single point with band energies, 6 runs (16 atoms, 150 k-points, spin-polarised): from 43 s (bands at 30 k-points) to 4.1 min (bands at 320 k-points) on 16 vCPUs (Intel Xeon), summing to 15 min.", "r²SCAN single point with band energies (16 atoms, 150 k-points, bands at 1 k-point, spin-polarised): 64 s on 4 vCPUs (Intel Xeon).", "BoltzTraP2, band interpolation and Boltzmann transport (16 atoms, 8 bands, 659 irreducible k-points): 13 s on 4 vCPUs (Intel Xeon).", "Together these used 4.2 vCPU-hours."]}}